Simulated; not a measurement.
{"material": "amorphous Sb₄₀Se₃₇Te₂₃", "family": "infrared chalcogenide glasses", "design": {"base": "Sb", "second": "Te", "second_percent": 23, "third": "Se", "third_percent": 37, "fourth": null, "fourth_percent": 0}, "nominal_atomic_percent": {"Sb": 40.0, "Se": 37.0, "Te": 23.0}, "method": "One cell of this glass, which learned potentials quenched from the melt and DFT then relaxed. One cell's values scatter about the glass's. The melts were cooled under a load, which was chosen to bring six trial glasses near their measured densities. So fast a quench leaves more disorder than a real glass has, and the composition may really crystallise or unmix. VASP then calculated the cells in r²SCAN+rVV10 at one k-point, without spin. A cell counts as relaxed if no force is over 0.15 eV/Å. A learned potential proposes how the ions follow a strain or a field, and directions in which it slides are pinned. That can leave one cell's modulus a fifth too high. The moduli are Voigt's averages, an upper bound. Neighbours are counted within 0.4 Å of the sum of their covalent radii but not across four-membered rings, and their means are over the atoms. The mean bond length averages each kind of bond's median. The formation energy is from the elements' crystals and molecules, whose runs had their own cutoff and k-meshes, with no correction. The electrons' responses are plain r²SCAN's. The spectrum is of independent electrons on a finer mesh, with the empty bands raised by HSE06's shift. Tauc's line is fitted where α is 100,000 to 400,000 per cm. The index is at 1550 nm, from that spectrum alone. The index leaves out the defects' absorption, below the Tauc gap or under 0.25 eV in r²SCAN. A nearly gapless cell's index can be a fifth from the others'.", "check_against_measurements": {"summary": "Against measurements on chalcogenide films and glasses, this method's mean error, and its root-mean-square error in a change, were: density 3% low and 4% (32 cases, and 1 with no value); Young's modulus 14% low and 20% (32 cases); index 7% high and 11% (18 cases); dielectric constant κ 4% high and 24% (8 cases, and 2 with no value); Tauc gap 22% low and 29% (27 cases). Over amorphous materials of all sorts, they were 1% high and 2% for 50 bond lengths, and 1% high and 13% for 53 coordination numbers. Between like materials the Tauc gap did no better than predicting no change. There were too few cases to judge dielectric constant κ. No formation energy or thermal conductivity was compared.", "properties": {"density": {"bar": "met", "least_change_taken_as_resolved": "10%"}, "Young's modulus": {"bar": "missed, with an error in a change of 20%, against a bar of 13% and 44% for predicting no change", "least_change_taken_as_resolved": "22%"}, "refractive index": {"bar": "missed, with an error in a change of 11%, against a bar of 3.5% and 22% for predicting no change", "least_change_taken_as_resolved": "13%"}, "mean bond length": {"bar": "missed, with an error in a change of 2.7% among films, against a bar of 2% and 22% for predicting no change", "least_change_taken_as_resolved": "4%"}, "mean coordination number": {"bar": "missed, with an error in a change of 13% (15% among films), against a bar of 10% and 69% for predicting no change", "least_change_taken_as_resolved": "17%"}}, "failed": {"Tauc gap, between like materials": "an error in a change of 29%, against a bar of 9% and 24% for predicting no change"}}, "atoms_in_the_cell": {"Sb": 40, "Se": 37, "Te": 23}, "density_g_per_cm3": 5.408, "youngs_modulus_gpa": 20.34, "mean_coordination": 2.58, "mean_bond_length_angstrom": 2.733, "formation_energy_ev_per_atom": -0.108, "bulk_modulus_gpa": 16.43, "shear_modulus_gpa": 7.861, "failures": [], "structure_from_the_learned_potential": {"cubic_cell_side_angstrom": 14.655, "positions_angstrom": {"Sb": [[5.75, 0.628, 2.075], [10.159, 9.068, 8.657], [3.231, 10.737, 12.208], [10.946, 4.974, 2.179], [8.809, 3.562, 6.988], [4.854, 12.874, 7.388], [10.854, 1.991, 14.125], [1.962, 0.319, 4.938], [1.482, 6.8, 10.33], [3.253, 14.034, 14.107], [1.261, 8.652, 6.295], [14.616, 8.772, 13.678], [4.543, 5.658, 12.589], [4.068, 2.909, 11.431], [7.692, 10.68, 11.289], [1.338, 0.386, 8.735], [8.299, 9.612, 2.089], [0.309, 3.681, 12.989], [12.291, 11.048, 11.499], [4.441, 6.332, 7.482], [10.925, 5.559, 6.935], [11.774, 3.466, 10.53], [3.282, 6.674, 1.572], [13.519, 8.621, 3.025], [13.384, 13.619, 13.834], [13.723, 1.584, 2.337], [8.11, 7.891, 4.485], [14.5, 4.722, 4.95], [4.473, 9.677, 3.733], [5.345, 13.836, 11.281], [13.554, 10.986, 7.841], [7.501, 4.44, 9.38], [9.053, 6.852, 12.624], [9.001, 1.292, 4.182], [10.453, 11.271, 5.105], [4.389, 3.62, 4.596], [1.043, 11.589, 2.226], [12.184, 1.355, 6.545], [7.021, 5.821, 1.009], [8.387, 14.075, 13.575]], "Se": [[4.685, 0.284, 9.019], [4.494, 6.128, 3.852], [1.93, 9.979, 0.31], [6.963, 8.23, 11.826], [4.381, 4.606, 0.388], [1.524, 6.171, 6.904], [14.14, 14.522, 4.431], [3.438, 12.021, 3.105], [10.298, 8.641, 5.708], [8.034, 14.143, 2.586], [1.208, 13.986, 1.125], [9.748, 3.274, 12.099], [12.726, 10.516, 14.138], [1.671, 2.119, 6.803], [1.42, 8.566, 3.658], [13.078, 11.04, 5.264], [4.985, 11.417, 10.263], [10.218, 9.489, 11.55], [7.899, 14.186, 10.986], [12.727, 3.557, 0.289], [10.833, 14.244, 4.889], [12.873, 6.759, 4.709], [6.42, 2.937, 3.098], [10.617, 10.803, 2.536], [2.765, 1.857, 13.745], [9.43, 7.197, 0.554], [4.051, 7.342, 9.848], [13.778, 7.038, 0.961], [12.248, 3.187, 3.892], [1.947, 12.993, 12.081], [5.113, 14.641, 5.374], [8.98, 5.423, 4.012], [7.312, 4.944, 13.193], [10.069, 1.584, 8.173], [1.986, 6.5, 12.907], [11.254, 13.285, 12.233], [9.297, 3.159, 1.293]], "Te": [[3.992, 9.485, 6.567], [10.946, 11.814, 8.517], [5.624, 8.282, 0.643], [1.107, 9.798, 10.628], [7.816, 12.673, 7.579], [13.108, 8.338, 8.631], [10.336, 5.838, 9.673], [0.862, 4.842, 1.966], [13.612, 1.32, 12.122], [6.864, 11.076, 4.153], [1.587, 3.578, 10.329], [4.858, 3.632, 8.436], [1.804, 12.839, 6.978], [7.353, 6.708, 7.718], [6.94, 11.718, 14.036], [2.436, 2.594, 2.817], [13.195, 5.587, 11.814], [13.175, 14.565, 8.745], [6.444, 1.418, 14.093], [7.268, 0.904, 6.485], [13.263, 4.13, 7.584], [11.886, 14.216, 1.51], [7.365, 9.969, 8.22]]}}, "structure_relaxed_by_dft": {"cubic_cell_side_angstrom": 14.879, "positions_angstrom": {"Sb": [[5.858, 0.717, 2.259], [10.297, 9.312, 9.021], [3.398, 10.752, 12.514], [11.099, 5.069, 2.11], [9.129, 3.937, 7.522], [5.227, 13.243, 7.398], [10.89, 2.071, 14.288], [2.003, 0.303, 5.03], [1.526, 6.937, 10.512], [3.353, 14.258, 14.401], [1.343, 8.733, 6.195], [0.007, 8.938, 13.949], [4.525, 5.598, 12.797], [3.979, 2.798, 11.737], [7.611, 10.824, 11.492], [1.356, 0.35, 8.811], [8.383, 9.802, 2.168], [0.216, 3.741, 13.074], [12.509, 11.175, 11.834], [4.481, 6.307, 7.604], [11.862, 6.34, 7.197], [11.924, 3.466, 10.658], [3.348, 6.702, 1.471], [13.772, 8.683, 3.0], [13.535, 13.931, 14.014], [13.855, 1.731, 2.294], [8.265, 7.902, 4.459], [14.805, 4.734, 5.014], [4.488, 9.89, 3.729], [5.404, 13.985, 11.551], [13.806, 10.991, 7.801], [7.27, 4.513, 9.643], [9.008, 6.922, 12.741], [9.227, 1.361, 4.265], [10.598, 11.351, 5.171], [4.457, 3.779, 4.633], [1.073, 11.822, 2.195], [12.549, 1.284, 6.366], [7.144, 5.882, 1.009], [8.246, 14.028, 14.025]], "Se": [[4.787, 0.173, 9.272], [4.525, 6.231, 3.788], [1.995, 10.136, 0.343], [6.928, 8.337, 11.922], [4.431, 4.593, 0.363], [1.532, 6.235, 6.75], [14.383, 14.826, 4.436], [3.423, 12.262, 3.17], [10.358, 8.776, 5.77], [8.111, 14.401, 2.833], [1.227, 14.222, 1.112], [9.915, 3.469, 12.27], [13.02, 10.7, 14.447], [1.684, 2.119, 6.904], [1.455, 8.696, 3.579], [13.24, 11.185, 5.287], [5.114, 11.518, 10.513], [10.446, 9.572, 11.747], [7.991, 14.229, 11.408], [12.863, 3.536, 0.247], [10.977, 14.454, 5.012], [13.09, 6.711, 4.565], [6.554, 3.025, 3.213], [10.647, 11.077, 2.601], [2.604, 1.802, 13.855], [9.472, 7.265, 0.434], [4.049, 7.427, 9.933], [14.097, 7.144, 0.937], [12.364, 3.254, 3.879], [2.18, 13.05, 12.386], [5.336, 0.327, 5.661], [9.17, 5.511, 3.975], [7.309, 5.012, 13.392], [10.296, 1.669, 8.085], [1.937, 6.492, 13.074], [11.364, 13.364, 12.565], [9.414, 3.273, 1.268]], "Te": [[4.054, 9.567, 6.528], [11.318, 11.931, 8.768], [5.717, 8.336, 0.705], [1.237, 9.924, 10.856], [8.086, 13.159, 7.745], [13.385, 8.276, 8.722], [10.371, 5.737, 9.595], [0.943, 4.826, 2.013], [13.718, 1.354, 12.196], [6.89, 11.213, 4.258], [1.603, 3.651, 10.47], [4.82, 3.612, 8.558], [1.911, 13.096, 7.033], [7.291, 6.808, 7.981], [6.478, 11.839, 14.298], [2.507, 2.632, 2.917], [13.296, 5.624, 11.894], [13.393, 14.793, 8.718], [6.599, 1.433, 14.465], [7.655, 1.209, 6.727], [13.585, 4.182, 7.673], [12.068, 14.523, 1.484], [7.677, 10.407, 8.441]]}}, "run_times": ["melt and quench on a learned NEP in LAMMPS, and an anneal on PET-MAD-S 1.6, 6 runs (100 atoms): 1,340 to 1,721 s each on 4 vCPUs (AMD EPYC).", "r²SCAN+rVV10 relaxation in VASP, 6 runs (100 atoms): 573 to 3,196 s each on 16 vCPUs (AMD EPYC, Intel Xeon).", "r²SCAN response to a field in VASP, with no result: 114 s on 16 vCPUs (AMD EPYC).", "r²SCAN+rVV10 elastic constants in VASP, 6 runs (100 atoms): 952 to 1,583 s each on 16 vCPUs (AMD EPYC).", "HSE06 levels in VASP, 4 runs (100 atoms): 215 to 309 s each on 16 vCPUs (AMD EPYC).", "r²SCAN optical spectrum in VASP, 4 runs (100 atoms): 491 to 962 s each on 16 vCPUs (AMD EPYC, Intel Xeon).", "r²SCAN response to a field in VASP, 3 runs (100 atoms): 1,972 to 3,563 s each on 16 vCPUs (AMD EPYC).", "r²SCAN+rVV10 force constants in VASP, 3 runs (100 atoms): 618 to 953 s each on 16 vCPUs (AMD EPYC, Intel Xeon)."]}